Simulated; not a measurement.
{"formula": "Ti2Fe2Zn", "space_group": "Immm", "property": "magnetocrystalline anisotropy and orbital moments", "method": {"name": "r²SCAN with spin–orbit coupling, in the projected form, by second variation, summed by tetrahedra", "program": "dft", "known_error": "On 20 ferromagnetic metals in our tests, given their measured structures and orders, it had the measured easy direction for 16 and the anisotropy constant within a factor of two for 10, but another order can reverse its sign. r²SCAN has no unique form for spins that can tilt. On 60 random magnets with small cells, in the DFT code but with smearing, older PAW data and coarser k-meshes, the spin–orbit part in its multicollinear form, which we trust less, differed from the projected form's by a median of 21%, and had the other sign for 6. In the projected form, second variation came within 10% of self-consistent runs for 56 of the 58 of those that had both."}, "notes": ["The anisotropy field is 2K/M, the magnetic hardness is √(K/μ₀M²), and the bound on the energy product is for a coercivity as large as that field.", "The anisotropy is for 0 K, and includes the dipolar energy. We haven't tested the orbital moments against measurements.", "The remaining notes are on the crystal's structure and ground state.", "r²SCAN puts the magnetic metals Cr, Fe and Co too low in energy beside many of their compounds, so one that has been made can seem unstable, most of all where that element is among its competing phases.", "r²SCAN can give a metal moments that are too large, or that the real one lacks, and can choose the wrong order."], "values": {"anisotropy_constant_MJ_per_m3": 0.089, "anisotropy_energy_meV_per_magnetic_atom": 0.02, "easy_axis": "c", "hard_axis": "b", "direction_is_clear_of_the_k_point_error": true, "anisotropy_field_T": 0.92, "magnetic_hardness_parameter": 1.37, "bound_on_the_energy_product_kJ_per_m3": 12, "spin_magnetisation_T": 0.24, "orbital_moments_μB": {"spins along c": {"Ti": -0.015, "Fe": 0.043}, "spins along a": {"Ti": -0.018, "Fe": 0.042}}}, "structure": {"cell": {"a": 4.031, "b": 5.023, "c": 7.055}, "sites": [["Ti", "4i", 0, 0, 0.2972], ["Fe", "4g", 0, 0.2817, 0], ["Zn", "2b", 0, 0.5, 0.5]], "relaxed_in": "r²SCAN", "starting_structure": "a guess, made by putting other elements into a structure that a learned potential had relaxed, and scaling its cell"}, "ground_state": {"method": "r²SCAN", "program": "dft", "energy_above_hull_meV_per_atom": 243, "magnetic_order": "ferrimagnetic"}, "notes_on_the_results": {"notes": ["Spin–orbit coupling is added to the collinear state by second variation. In r²SCAN the spin moments within atomic spheres are Ti −0.77, Fe 1.90 μB. The magnetic atoms are taken to be those of Fe.", "The easiest direction is c. Spins along a cost 0.0199 meV per magnetic atom more, and along b, the hardest, 0.1071. The barrier between the first two is K = 0.089 MJ/m³, to within about 0.014 from the k-points and how they are summed.", "In meV per magnetic atom, the energy along a less that along c is made of +0.0221 from spin–orbit coupling in second variation with smearing, +0.0063 from removing the smearing and −0.0085 from the dipolar fields between the atoms (without a sample's shape). Half the change in each element's spin–orbit energy is Ti −0.0077, Fe +0.0388, Zn −0.0079. That splits what two elements cause together equally between them, and would add up to the first part if second order were exact.", "Orbital moments are means over a site's atoms, projected on orthogonalised (Löwdin) atomic orbitals, in second variation, and positive where parallel to the atom's spin.", "The dipolar part is summed over the spin density of the run without spin–orbit coupling. It leaves out each atom's field on itself, taking an atom to be all the points that lie nearest to it. With touching spheres as the atoms, it would be −0.0110 meV per magnetic atom, in place of −0.0085.", "In its projected form, r²SCAN sees the spin density only along the direction that is being tested, so a tilt of the spins away from that direction has no exchange field.", "The finest k-mesh has 4,800 points. The directions' energies are summed on it by tetrahedra, which have no smearing but converge more slowly with the k-mesh. The density, the spin and orbital moments and the elements' shares have a Gaussian smearing of 0.1 eV. The PAW data and the cutoff, of 561 eV, are the defaults of the DFT code."]}, "run_times": {"this_property": ["r²SCAN single point (5 atoms, 600 k-points, spin-polarised): 40 s on 4 vCPUs (Intel Xeon).", "NumPy and SciPy, dipolar sum over the spin density: 8 s on 4 vCPUs (Intel Xeon).", "r²SCAN single point with force-theorem magnetic anisotropy, continued from the converged state (5 atoms, 600 k-points, 4,800-point k-mesh for the non-self-consistent bands, spin-polarised): 3.9 min on 4 vCPUs (Intel Xeon).", "Together these used 19 vCPU-minutes."]}}